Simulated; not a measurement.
{"material": "amorphous Al₅₉Si₂₂B₁₉ oxide", "family": "silicate glasses and oxynitrides", "design": {"base": "Al", "second": "B", "second_percent": 19, "third": "Si", "third_percent": 22, "fourth": null, "fourth_percent": 0, "nitrogen": 0}, "nominal_atomic_percent": {"Al": 22.61, "B": 7.28, "O": 61.69, "Si": 8.43}, "method": "One cell of this glass, which learned potentials quenched from the melt and DFT then relaxed. One cell's values scatter about the glass's. Springs kept the hot anions from pairing. So fast a quench leaves more disorder than a real glass has, and the composition may really crystallise or unmix. VASP then calculated the cells in r²SCAN+rVV10 at one k-point, without spin. A cell counts as relaxed if no force is over 0.15 eV/Å. A learned potential proposes how the ions follow a strain or a field, and directions in which it slides are pinned. That can leave one cell's modulus a fifth too high. The moduli are Voigt's averages, an upper bound. Neighbours are counted within 1.32 times the cation's usual distance to its three nearest anions, and their means are over the cations. The mean bond length averages each kind of bond's median. The formation energy is from the elements' crystals and molecules, whose runs had their own cutoff and k-meshes, with no correction. The electrons' responses are plain r²SCAN's. The spectrum is of independent electrons on a finer mesh, with the empty bands raised by HSE06's shift. Tauc's line is fitted where α is 30,000 to 200,000 per cm, and no gap is given where it ends well below the cells' lowest transitions. The index is at 633 nm, from ε∞ in a finite field, with that spectrum's dispersion.", "check_against_measurements": {"summary": "Against measurements on dense films and bulk glasses of oxides and oxynitrides, this method's mean error, and its root-mean-square error in a change, were: density 1% low and 5% (45 cases); Young's modulus 18% low and 21% (29 cases); index 1% high and 3% (34 cases); dielectric constant κ 3% low and 37% (76 cases); Tauc gap 13% low and 23% (31 cases, and 1 with no value). Over amorphous materials of all sorts, they were 1% high and 2% for 50 bond lengths, and 1% high and 13% for 53 coordination numbers. No formation energy or thermal conductivity was compared.", "properties": {"density": {"bar": "met", "least_change_taken_as_resolved": "12%"}, "Young's modulus": {"bar": "missed, with an error in a change of 21% (23% among films), against a bar of 11% and 64% for predicting no change", "least_change_taken_as_resolved": "26%"}, "refractive index": {"bar": "missed, with an error in a change of 4.1% among films, against a bar of 3.5% and 19% for predicting no change", "least_change_taken_as_resolved": "7%"}, "dielectric constant κ": {"bar": "missed, with an error in a change of 37% (45% among films), against a bar of 15% and 90% for predicting no change", "least_change_taken_as_resolved": "57%"}, "Tauc gap": {"bar": "missed, with an error in a change of 23%, against a bar of 9% and 39% for predicting no change", "least_change_taken_as_resolved": "26%"}, "mean bond length": {"bar": "missed, with an error in a change of 2.7% among films, against a bar of 2% and 22% for predicting no change", "least_change_taken_as_resolved": "4%"}, "mean coordination number": {"bar": "missed, with an error in a change of 13% (15% among films), against a bar of 10% and 69% for predicting no change", "least_change_taken_as_resolved": "17%"}}}, "atoms_in_the_cell": {"Al": 22, "B": 8, "O": 61, "Si": 8}, "density_g_per_cm3": 2.822, "youngs_modulus_gpa": 125.359, "mean_coordination": 4.211, "mean_bond_length_angstrom": 1.714, "formation_energy_ev_per_atom": -2.978, "bulk_modulus_gpa": 91.497, "shear_modulus_gpa": 49.29, "failures": [], "structure_from_the_learned_potential": {"cubic_cell_side_angstrom": 10.353, "positions_angstrom": {"Al": [[2.102, 7.252, 8.936], [2.544, 9.709, 6.825], [6.727, 7.384, 5.005], [6.954, 2.152, 0.394], [9.972, 4.079, 5.97], [5.707, 8.406, 2.542], [3.638, 5.238, 9.681], [2.301, 7.183, 4.715], [9.62, 6.018, 8.021], [2.202, 2.098, 6.296], [0.815, 5.478, 2.834], [7.191, 4.641, 5.983], [8.351, 7.097, 2.02], [8.281, 4.584, 10.146], [5.84, 5.892, 1.271], [2.723, 7.768, 1.482], [0.475, 9.76, 2.031], [3.867, 0.224, 2.65], [3.907, 3.759, 2.232], [7.195, 7.62, 9.661], [1.581, 9.947, 9.684], [8.853, 9.768, 10.062]], "B": [[4.209, 9.156, 4.844], [10.258, 7.72, 3.882], [5.602, 5.258, 3.659], [2.071, 1.663, 1.882], [1.765, 3.646, 4.017], [6.069, 0.429, 9.577], [5.724, 6.401, 7.857], [6.47, 1.146, 2.85]], "O": [[9.828, 4.38, 9.215], [6.821, 3.526, 9.577], [3.425, 2.017, 2.003], [8.072, 6.116, 9.18], [7.755, 8.347, 5.977], [5.154, 6.31, 2.849], [9.531, 0.466, 1.447], [0.594, 4.36, 4.353], [7.59, 5.484, 1.308], [8.393, 3.343, 5.189], [5.189, 5.202, 8.592], [1.348, 0.298, 6.002], [9.236, 10.289, 6.959], [6.322, 3.452, 6.909], [2.175, 4.324, 9.983], [1.01, 2.345, 1.371], [4.437, 2.766, 8.677], [2.175, 8.881, 8.337], [5.258, 8.374, 4.484], [4.588, 4.682, 0.81], [2.943, 6.022, 8.026], [0.737, 5.161, 6.945], [6.069, 7.594, 0.827], [3.286, 0.921, 7.304], [9.591, 1.018, 4.641], [3.935, 8.831, 2.126], [5.316, 1.292, 10.331], [7.979, 8.909, 8.672], [8.57, 8.243, 0.661], [2.811, 3.59, 6.922], [10.134, 8.918, 3.306], [1.447, 8.848, 0.797], [2.301, 4.262, 2.875], [0.189, 5.092, 1.255], [9.722, 6.62, 3.145], [5.741, 7.487, 8.59], [1.935, 0.4, 2.414], [8.719, 5.167, 6.681], [6.698, 5.536, 4.457], [2.089, 6.89, 2.9], [5.723, 0.026, 2.491], [2.237, 2.543, 4.567], [10.333, 0.017, 9.428], [7.146, 1.195, 4.03], [6.148, 6.194, 6.593], [0.631, 7.481, 4.983], [7.279, 7.819, 3.231], [8.703, 2.788, 0.456], [2.898, 5.756, 5.425], [5.073, 4.04, 3.506], [2.879, 0.718, 9.823], [0.631, 6.474, 9.401], [0.279, 2.412, 6.572], [9.214, 2.718, 2.872], [6.538, 2.232, 2.056], [9.856, 7.677, 7.448], [3.146, 6.892, 0.014], [7.388, 0.508, 10.026], [3.207, 8.522, 5.656], [5.361, 0.051, 8.486], [3.903, 0.026, 4.411]], "Si": [[8.707, 8.749, 7.19], [8.49, 2.095, 4.171], [5.722, 3.65, 8.34], [0.72, 4.964, 10.095], [2.357, 5.095, 6.791], [9.729, 2.096, 1.494], [10.188, 0.87, 6.107], [4.091, 1.165, 8.839]]}}, "structure_relaxed_by_dft": {"cubic_cell_side_angstrom": 10.343, "positions_angstrom": {"Al": [[2.098, 7.244, 8.941], [2.534, 9.693, 6.828], [6.723, 7.384, 4.994], [6.937, 2.153, 0.388], [9.975, 4.096, 5.958], [5.704, 8.405, 2.54], [3.636, 5.228, 9.667], [2.306, 7.165, 4.706], [9.62, 6.027, 8.005], [2.212, 2.094, 6.296], [0.806, 5.457, 2.82], [7.202, 4.656, 5.967], [8.344, 7.082, 2.016], [8.273, 4.575, 10.126], [5.829, 5.895, 1.267], [2.713, 7.757, 1.489], [0.464, 9.747, 2.045], [3.866, 0.227, 2.65], [3.909, 3.745, 2.226], [7.199, 7.61, 9.656], [1.565, 9.938, 9.677], [8.839, 9.761, 10.066]], "B": [[4.209, 9.157, 4.841], [10.239, 7.696, 3.889], [5.584, 5.251, 3.666], [2.066, 1.655, 1.868], [1.769, 3.634, 4.01], [6.05, 0.405, 9.591], [5.712, 6.404, 7.846], [6.466, 1.153, 2.846]], "O": [[9.812, 4.356, 9.181], [6.813, 3.523, 9.561], [3.424, 2.011, 1.994], [8.074, 6.111, 9.158], [7.76, 8.329, 5.973], [5.139, 6.306, 2.845], [9.505, 0.458, 1.455], [0.601, 4.359, 4.349], [7.579, 5.482, 1.295], [8.397, 3.359, 5.178], [5.177, 5.196, 8.579], [1.337, 0.306, 6.026], [9.197, 10.31, 6.951], [6.347, 3.464, 6.897], [2.179, 4.298, 9.937], [1.006, 2.326, 1.338], [4.443, 2.752, 8.648], [2.17, 8.87, 8.343], [5.256, 8.369, 4.482], [4.587, 4.675, 0.81], [2.949, 6.034, 8.016], [0.751, 5.167, 6.941], [6.065, 7.598, 0.83], [3.285, 0.911, 7.309], [9.612, 1.04, 4.628], [3.925, 8.822, 2.137], [5.292, 1.294, 10.324], [7.967, 8.906, 8.669], [8.567, 8.224, 0.657], [2.823, 3.585, 6.923], [10.12, 8.901, 3.319], [1.435, 8.837, 0.803], [2.297, 4.244, 2.853], [0.188, 5.051, 1.241], [9.711, 6.598, 3.128], [5.737, 7.478, 8.6], [1.924, 0.398, 2.421], [8.726, 5.196, 6.655], [6.696, 5.531, 4.446], [2.08, 6.873, 2.899], [5.724, 0.022, 2.491], [2.236, 2.531, 4.567], [10.31, 0.027, 9.42], [7.158, 1.205, 4.02], [6.142, 6.202, 6.582], [0.632, 7.443, 4.984], [7.275, 7.809, 3.224], [8.687, 2.779, 0.44], [2.918, 5.744, 5.414], [5.037, 4.036, 3.528], [2.855, 0.728, 9.825], [0.627, 6.451, 9.389], [0.281, 2.435, 6.572], [9.216, 2.727, 2.854], [6.517, 2.245, 2.05], [9.864, 7.699, 7.457], [3.134, 6.873, 0.029], [7.368, 0.492, 10.05], [3.186, 8.518, 5.638], [5.337, 0.017, 8.499], [3.909, 0.044, 4.415]], "Si": [[8.7, 8.76, 7.188], [8.5, 2.11, 4.161], [5.721, 3.648, 8.32], [0.717, 4.928, 10.067], [2.372, 5.092, 6.785], [9.718, 2.09, 1.474], [10.17, 0.892, 6.113], [4.081, 1.158, 8.844]]}}, "run_times": ["melt and quench on the learned potential PET-MAD-S 1.6 (with VASP's single points, to correct its pressure), 6 runs (99 to 102 atoms): 7,886 to 8,483 s each on 4 vCPUs (AMD EPYC).", "r²SCAN+rVV10 relaxation in VASP, 6 runs (99 to 102 atoms): 279 to 523 s each on 16 vCPUs (AMD EPYC, Intel Xeon).", "r²SCAN response to a field in VASP, 4 runs (99 to 102 atoms): 421 to 1,590 s each on 16 vCPUs (AMD EPYC, Intel Xeon).", "r²SCAN+rVV10 force constants in VASP, 4 runs (99 to 102 atoms): 313 to 866 s each on 16 vCPUs (AMD EPYC, Intel Xeon).", "r²SCAN+rVV10 elastic constants in VASP, 6 runs (99 to 102 atoms): 486 to 1,091 s each on 16 vCPUs (AMD EPYC, Intel Xeon).", "HSE06 levels in VASP, 4 runs (99 to 102 atoms): 101 to 163 s each on 16 vCPUs (AMD EPYC, Intel Xeon).", "r²SCAN optical spectrum in VASP, 4 runs (99 to 102 atoms): 418 to 602 s each on 16 vCPUs (AMD EPYC, Intel Xeon)."]}